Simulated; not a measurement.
{"material": "amorphous Sc₂O₃ on Ge", "family": "amorphous insulators on silicon, germanium and other cubic channels", "design": {"channel": "Ge", "host": "Sc", "guest": null, "share": 0.4, "nitrogen": 0}, "what": "one periodic stack of amorphous Sc₂O₃ and Ge(001), with two interfaces", "formula": "Sc52Ge88O94", "method": "A stack is periodic, with two abrupt interfaces on Ge(001), and has no native oxide, interlayer, hydrogen or fixed charge. The insulator has just enough extra anions to take the electrons of the faces' cut bonds. The insulator was melted and quenched between the faces by the learned potential PET-MAD, with every mass set to 25 u, under restraints that keep the channel whole, its back bonds free of anions, the anions apart and the film unpolarised. Then r²SCAN relaxed it for up to about eight steps at one k-point, with the channel's inner planes held, and lined up the two sides by the potentials at their atoms. The insulator's edges are medians over 6 cells of the glass alone, which PET-MAD quenched and r²SCAN relaxed. They are from PBE0 with 1/ε∞ of exact exchange, in one snapshot of PET-MAD's zero-point and 300 K vibrations. The channel's edges are HSE06's at r²SCAN's lattice, with the valence edge raised as spin–orbit coupling raises r²SCAN's. The code is our DFT code, but for the channel's lattice and spin–orbit shift and the glass's ε∞, which are VASP's.", "check_against_measurements": {"summary": "This method failed its check, against internal photoemission from one group on 12 channels and photoemission from seven groups on silicon. Between channels, a change in the insulator's conduction edge over the channel's valence edge was 0.68 eV off (root mean square), where 0.5 was allowed and predicting no change gives 0.70. A change of insulator was 0.69 eV off for electrons, against 0.64, and 0.87 for holes, against 0.92. Without silica, both were about twice as far off as predicting no change. Against internal photoemission, the conduction edges of insulators other than silica lay 0.5 eV too low on silicon, on average, and 0.5 eV too high on germanium. Barriers for holes were 0.7 eV too high on average, and Al₂O₃'s and HfO₂'s on silicon 0.9 to 2.3 eV too high. Nine of the alloy channels weren't compared, SiGe among them. The channel's gap, which the barrier for electrons subtracts, is unchecked, as are the density, the permittivity and the bonds.", "properties": {}}, "caveats": ["The potential feels no long-range field, and it sets where the ions near the interface end up, and so the interface's dipole. Melting eight pairs again in r²SCAN moved their mean barriers by up to 0.7 eV, and the standard errors leave that out.", "A stack has a gap if r²SCAN gives it over 0.3 eV at its one k-point. The others are averaged in, and the mean is unsound if they are the majority.", "By our own rule, a cell is partly crystallised if its cations' strongest Bragg peak is over half a perfect crystal's. Glassy ones have 0.15 to 0.4 of it, and some lie between.", "The hybrid's gaps of these glasses can miss those of real films by about 2 eV either way. Silica's is 9.9 eV against a measured 8.9 (Afanas'ev and Stesmans, 2000)."], "this_stack": {"electron_barrier_ev": 2.248, "hole_barrier_ev": 2.911, "r2scan_gap_at_one_k_point_ev": 0.872}, "mean_of_all_stacks": {"electron_barrier_ev": 2.438, "hole_barrier_ev": 2.721, "percent_with_a_gap": 90.0}, "partly_crystallised": false, "strongest_bragg_peak_of_the_cations": 0.31, "mean_atom_of_the_channel_faces": {"bonds_to_insulator_anions": 2.062, "bonds_to_insulator_cations": 0.0, "bonds_along_the_face": 0.0, "share_with_under_four_bonds": 0.0}, "largest_force_left_ev_angstrom": 0.065, "quench_ps": 14.1, "structure_from_learned_potential": {"lattice_angstrom": [[11.361, 0.0, 0.0], [0.0, 11.361, 0.0], [0.0, 0.0, 31.838]], "sites_fractional": [["Ge", 0.9911, 0.9812, 0.4536], ["Ge", 0.2539, 0.272, 0.4452], ["Ge", 0.0294, 0.5325, 0.4389], ["Ge", 0.248, 0.7371, 0.4367], ["Ge", 0.5008, 0.0271, 0.458], ["Ge", 0.7184, 0.2331, 0.4571], ["Ge", 0.4685, 0.475, 0.4466], ["Ge", 0.7798, 0.7672, 0.4481], ["Ge", 0.1253, 0.3793, 0.3977], ["Ge", 0.3736, 0.128, 0.405], ["Ge", 0.1229, 0.8817, 0.4015], ["Ge", 0.3819, 0.6171, 0.397], ["Ge", 0.6216, 0.37, 0.4058], ["Ge", 0.8708, 0.1262, 0.4106], ["Ge", 0.6203, 0.8802, 0.4109], ["Ge", 0.8787, 0.6357, 0.3985], ["Ge", 0.9932, 0.2466, 0.3597], ["Ge", 0.252, 0.0036, 0.3585], ["Ge", 0.0043, 0.7562, 0.3551], ["Ge", 0.2508, 0.5001, 0.3541], ["Ge", 0.4999, 0.2495, 0.3584], ["Ge", 0.7486, 0.0009, 0.3618], ["Ge", 0.5065, 0.7554, 0.3592], ["Ge", 0.7486, 0.4984, 0.3597], ["Ge", 0.125, 0.125, 0.3122], ["Ge", 0.375, 0.375, 0.3122], ["Ge", 0.125, 0.625, 0.3122], ["Ge", 0.375, 0.875, 0.3122], ["Ge", 0.625, 0.125, 0.3122], ["Ge", 0.875, 0.375, 0.3122], ["Ge", 0.625, 0.625, 0.3122], ["Ge", 0.875, 0.875, 0.3122], ["Ge", 0.0, 0.0, 0.2676], ["Ge", 0.25, 0.25, 0.2676], ["Ge", 0.0, 0.5, 0.2676], ["Ge", 0.25, 0.75, 0.2676], ["Ge", 0.5, 0.0, 0.2676], ["Ge", 0.75, 0.25, 0.2676], ["Ge", 0.5, 0.5, 0.2676], ["Ge", 0.75, 0.75, 0.2676], ["Ge", 0.125, 0.375, 0.223], ["Ge", 0.375, 0.125, 0.223], ["Ge", 0.125, 0.875, 0.223], ["Ge", 0.375, 0.625, 0.223], ["Ge", 0.625, 0.375, 0.223], ["Ge", 0.875, 0.125, 0.223], ["Ge", 0.625, 0.875, 0.223], ["Ge", 0.875, 0.625, 0.223], ["Ge", 0.0, 0.25, 0.1784], ["Ge", 0.25, 0.0, 0.1784], ["Ge", 0.0, 0.75, 0.1784], ["Ge", 0.25, 0.5, 0.1784], ["Ge", 0.5, 0.25, 0.1784], ["Ge", 0.75, 0.0, 0.1784], ["Ge", 0.5, 0.75, 0.1784], ["Ge", 0.75, 0.5, 0.1784], ["Ge", 0.125, 0.125, 0.1338], ["Ge", 0.375, 0.375, 0.1338], ["Ge", 0.125, 0.625, 0.1338], ["Ge", 0.375, 0.875, 0.1338], ["Ge", 0.625, 0.125, 0.1338], ["Ge", 0.875, 0.375, 0.1338], ["Ge", 0.625, 0.625, 0.1338], ["Ge", 0.875, 0.875, 0.1338], ["Ge", 0.9986, 0.0068, 0.0899], ["Ge", 0.2571, 0.242, 0.0873], ["Ge", 0.006, 0.4999, 0.0871], ["Ge", 0.2539, 0.7438, 0.0881], ["Ge", 0.5084, 0.9973, 0.0862], ["Ge", 0.7501, 0.2488, 0.0881], ["Ge", 0.4988, 0.5007, 0.0855], ["Ge", 0.7533, 0.7451, 0.087], ["Ge", 0.1293, 0.365, 0.0435], ["Ge", 0.3925, 0.1257, 0.0395], ["Ge", 0.1435, 0.8915, 0.0493], ["Ge", 0.3622, 0.6121, 0.0382], ["Ge", 0.6304, 0.3787, 0.0406], ["Ge", 0.8488, 0.0989, 0.0444], ["Ge", 0.6252, 0.8603, 0.0397], ["Ge", 0.8887, 0.6329, 0.0407], ["Ge", 0.9752, 0.2455, 0.0103], ["Ge", 0.2901, 0.9723, 0.9973], ["Ge", 0.0095, 0.7934, 0.0033], ["Ge", 0.2568, 0.4604, 0.9892], ["Ge", 0.4937, 0.2714, 0.9924], ["Ge", 0.7656, 0.9251, 0.9838], ["Ge", 0.4792, 0.7476, 0.9947], ["Ge", 0.7807, 0.4859, 0.9967], ["O", 0.858, 0.364, 0.83], ["Sc", 0.7565, 0.3591, 0.5604], ["Sc", 0.7244, 0.9946, 0.8065], ["Sc", 0.6162, 0.6431, 0.5266], ["O", 0.7438, 0.0572, 0.9582], ["O", 0.747, 0.4732, 0.7192], ["O", 0.2337, 0.0144, 0.9474], ["Sc", 0.624, 0.6763, 0.8169], ["Sc", 0.9881, 0.7129, 0.6553], ["O", 0.6818, 0.1509, 0.834], ["O", 0.7347, 0.5365, 0.5553], ["O", 0.3261, 0.7145, 0.682], ["O", 0.3798, 0.1199, 0.8326], ["O", 0.7101, 0.4297, 0.6273], ["Sc", 0.9032, 0.8774, 0.9028], ["Sc", 0.3638, 0.9912, 0.79], ["Sc", 0.2665, 0.5441, 0.6782], ["O", 0.0672, 0.9537, 0.894], ["O", 0.519, 0.2965, 0.8614], ["Sc", 0.1695, 0.0986, 0.5431], ["Sc", 0.5753, 0.1401, 0.6981], ["O", 0.9275, 0.6108, 0.602], ["Sc", 0.5155, 0.2034, 0.8037], ["O", 0.8739, 0.8818, 0.4658], ["O", 0.3271, 0.0983, 0.5793], ["O", 0.1844, 0.485, 0.9398], ["Sc", 0.2073, 0.8575, 0.9087], ["O", 0.978, 0.4798, 0.4874], ["Sc", 0.5729, 0.8961, 0.7344], ["Sc", 0.0618, 0.6204, 0.9185], ["O", 0.1761, 0.693, 0.8831], ["Sc", 0.8334, 0.3994, 0.7688], ["Sc", 0.2826, 0.6765, 0.8333], ["Sc", 0.8523, 0.1075, 0.7261], ["O", 0.138, 0.4897, 0.7239], ["Sc", 0.2265, 0.7933, 0.62], ["Sc", 0.048, 0.473, 0.6104], ["O", 0.9276, 0.9124, 0.9789], ["O", 0.0, 0.4687, 0.8905], ["O", 0.3593, 0.3746, 0.4672], ["O", 0.4471, 0.1089, 0.7478], ["O", 0.1524, 0.1803, 0.6663], ["O", 0.3956, 0.3369, 0.5862], ["O", 0.4063, 0.8347, 0.6082], ["Sc", 0.1167, 0.1227, 0.9149], ["O", 0.0539, 0.9966, 0.5035], ["O", 0.0218, 0.2354, 0.8767], ["Sc", 0.8873, 0.5482, 0.8476], ["O", 0.1471, 0.2591, 0.5705], ["O", 0.0471, 0.8456, 0.6236], ["O", 0.6122, 0.2684, 0.5774], ["Sc", 0.7594, 0.5993, 0.6199], ["O", 0.7722, 0.2988, 0.502], ["Sc", 0.4159, 0.1845, 0.8916], ["Sc", 0.0725, 0.0197, 0.6476], ["O", 0.3685, 0.8483, 0.9726], ["Sc", 0.8746, 0.1724, 0.8432], ["O", 0.2065, 0.8424, 0.5591], ["Sc", 0.0722, 0.6255, 0.7551], ["Sc", 0.1647, 0.3824, 0.8794], ["O", 0.9365, 0.4007, 0.5633], ["O", 0.9199, 0.5658, 0.785], ["Sc", 0.6897, 0.6725, 0.917], ["O", 0.4027, 0.849, 0.7481], ["O", 0.5185, 0.0302, 0.8975], ["O", 0.342, 0.6521, 0.5591], ["Sc", 0.4839, 0.7059, 0.6444], ["O", 0.4471, 0.6786, 0.815], ["O", 0.4235, 0.0108, 0.5062], ["O", 0.2238, 0.4736, 0.8293], ["O", 0.2096, 0.2712, 0.741], ["O", 0.433, 0.3406, 0.7785], ["O", 0.02, 0.2082, 0.9579], ["Sc", 0.1835, 0.6796, 0.5264], ["O", 0.7754, 0.2624, 0.8975], ["O", 0.6293, 0.7118, 0.6055], ["O", 0.0719, 0.7457, 0.7114], ["O", 0.8193, 0.6807, 0.6735], ["O", 0.092, 0.7548, 0.9574], ["O", 0.3966, 0.164, 0.6609], ["Sc", 0.9934, 0.8872, 0.5595], ["O", 0.2474, 0.2393, 0.9001], ["O", 0.057, 0.0442, 0.5848], ["O", 0.8223, 0.8831, 0.5694], ["O", 0.3048, 0.7767, 0.4859], ["Sc", 0.233, 0.8431, 0.7199], ["O", 0.7623, 0.8159, 0.9416], ["O", 0.5455, 0.6819, 0.9514], ["O", 0.5989, 0.1411, 0.4797], ["Sc", 0.4931, 0.1518, 0.5531], ["O", 0.5379, 0.2163, 0.9439], ["Sc", 0.536, 0.3675, 0.627], ["O", 0.5623, 0.8091, 0.5307], ["O", 0.1659, 0.2299, 0.4888], ["Sc", 0.9175, 0.3302, 0.9212], ["O", 0.3777, 0.3689, 0.9752], ["Sc", 0.0786, 0.322, 0.6989], ["Sc", 0.2784, 0.4087, 0.7705], ["Sc", 0.6711, 0.1143, 0.9075], ["Sc", 0.3869, 0.8408, 0.5395], ["O", 0.6844, 0.0364, 0.7439], ["Sc", 0.2828, 0.1334, 0.713], ["Sc", 0.4963, 0.8884, 0.8647], ["O", 0.8167, 0.0002, 0.8704], ["O", 0.155, 0.5036, 0.5521], ["Sc", 0.267, 0.2409, 0.6181], ["O", 0.9189, 0.2887, 0.7301], ["O", 0.3777, 0.5104, 0.7286], ["O", 0.5431, 0.9458, 0.8073], ["O", 0.5682, 0.7277, 0.7007], ["O", 0.9623, 0.3952, 0.6568], ["O", 0.766, 0.6762, 0.4931], ["O", 0.5405, 0.9732, 0.6771], ["Sc", 0.6796, 0.3577, 0.8499], ["O", 0.5218, 0.5433, 0.4913], ["O", 0.7719, 0.5247, 0.9433], ["Sc", 0.6579, 0.8785, 0.579], ["O", 0.5581, 0.3249, 0.6875], ["Sc", 0.7958, 0.3497, 0.6764], ["O", 0.9572, 0.0213, 0.6912], ["O", 0.3201, 0.8586, 0.8578], ["O", 0.0129, 0.7219, 0.5302], ["O", 0.7447, 0.1845, 0.6818], ["O", 0.6286, 0.774, 0.8689], ["O", 0.5545, 0.0253, 0.5873], ["Sc", 0.553, 0.4197, 0.7415], ["Sc", 0.0764, 0.3603, 0.5264], ["O", 0.9162, 0.6989, 0.8843], ["O", 0.1472, 0.628, 0.6342], ["O", 0.1479, 0.6267, 0.4596], ["O", 0.5886, 0.5827, 0.7631], ["O", 0.2134, 0.4101, 0.6385], ["O", 0.6637, 0.3397, 0.7843], ["O", 0.4332, 0.5329, 0.6353], ["Sc", 0.3157, 0.4958, 0.585], ["Sc", 0.7195, 0.6581, 0.7253], ["Sc", 0.4192, 0.0024, 0.6318], ["O", 0.2246, 0.6983, 0.7748], ["Sc", 0.4312, 0.6712, 0.7478], ["O", 0.8884, 0.3679, 0.9861], ["O", 0.7088, 0.5469, 0.8538], ["O", 0.2423, 0.9413, 0.6625], ["Sc", 0.9024, 0.589, 0.5337], ["O", 0.7025, 0.7876, 0.7712], ["O", 0.2262, 0.9988, 0.7498], ["O", 0.8772, 0.0842, 0.7905]]}, "structure_after_r2scan": {"lattice_angstrom": [[11.361, 0.0, 0.0], [0.0, 11.361, 0.0], [0.0, 0.0, 31.838]], "sites_fractional": [["Ge", 0.9819, 0.974, 0.4522], ["Ge", 0.2513, 0.269, 0.4456], ["Ge", 0.0258, 0.5313, 0.4393], ["Ge", 0.2459, 0.7334, 0.4395], ["Ge", 0.4988, 0.0301, 0.455], ["Ge", 0.7198, 0.2301, 0.4541], ["Ge", 0.4655, 0.4726, 0.4494], ["Ge", 0.7735, 0.7625, 0.4479], ["Ge", 0.1238, 0.3788, 0.3986], ["Ge", 0.3696, 0.1282, 0.4037], ["Ge", 0.1228, 0.878, 0.4031], ["Ge", 0.3794, 0.6154, 0.3993], ["Ge", 0.62, 0.3715, 0.4068], ["Ge", 0.8697, 0.1226, 0.4096], ["Ge", 0.6163, 0.8765, 0.411], ["Ge", 0.8763, 0.6343, 0.3987], ["Ge", 0.9933, 0.2457, 0.3591], ["Ge", 0.2493, 0.0007, 0.3579], ["Ge", 0.0038, 0.7547, 0.3553], ["Ge", 0.2499, 0.4995, 0.3545], ["Ge", 0.4992, 0.2508, 0.3581], ["Ge", 0.7468, 0.998, 0.3612], ["Ge", 0.5033, 0.752, 0.3589], ["Ge", 0.747, 0.4974, 0.359], ["Ge", 0.125, 0.125, 0.3122], ["Ge", 0.375, 0.375, 0.3122], ["Ge", 0.125, 0.625, 0.3122], ["Ge", 0.375, 0.875, 0.3122], ["Ge", 0.625, 0.125, 0.3122], ["Ge", 0.875, 0.375, 0.3122], ["Ge", 0.625, 0.625, 0.3122], ["Ge", 0.875, 0.875, 0.3122], ["Ge", 0.0, 0.0, 0.2676], ["Ge", 0.25, 0.25, 0.2676], ["Ge", 0.0, 0.5, 0.2676], ["Ge", 0.25, 0.75, 0.2676], ["Ge", 0.5, 0.0, 0.2676], ["Ge", 0.75, 0.25, 0.2676], ["Ge", 0.5, 0.5, 0.2676], ["Ge", 0.75, 0.75, 0.2676], ["Ge", 0.125, 0.375, 0.223], ["Ge", 0.375, 0.125, 0.223], ["Ge", 0.125, 0.875, 0.223], ["Ge", 0.375, 0.625, 0.223], ["Ge", 0.625, 0.375, 0.223], ["Ge", 0.875, 0.125, 0.223], ["Ge", 0.625, 0.875, 0.223], ["Ge", 0.875, 0.625, 0.223], ["Ge", 0.0, 0.25, 0.1784], ["Ge", 0.25, 0.0, 0.1784], ["Ge", 0.0, 0.75, 0.1784], ["Ge", 0.25, 0.5, 0.1784], ["Ge", 0.5, 0.25, 0.1784], ["Ge", 0.75, 0.0, 0.1784], ["Ge", 0.5, 0.75, 0.1784], ["Ge", 0.75, 0.5, 0.1784], ["Ge", 0.125, 0.125, 0.1338], ["Ge", 0.375, 0.375, 0.1338], ["Ge", 0.125, 0.625, 0.1338], ["Ge", 0.375, 0.875, 0.1338], ["Ge", 0.625, 0.125, 0.1338], ["Ge", 0.875, 0.375, 0.1338], ["Ge", 0.625, 0.625, 0.1338], ["Ge", 0.875, 0.875, 0.1338], ["Ge", 0.9956, 0.0085, 0.0892], ["Ge", 0.252, 0.2441, 0.0885], ["Ge", 0.0029, 0.5012, 0.0883], ["Ge", 0.2519, 0.7463, 0.0889], ["Ge", 0.5067, 0.9982, 0.0863], ["Ge", 0.7496, 0.248, 0.0879], ["Ge", 0.499, 0.4997, 0.0865], ["Ge", 0.7507, 0.7472, 0.0866], ["Ge", 0.1221, 0.3659, 0.0449], ["Ge", 0.3812, 0.1235, 0.0414], ["Ge", 0.1372, 0.8889, 0.0487], ["Ge", 0.3621, 0.614, 0.0406], ["Ge", 0.6261, 0.3749, 0.0405], ["Ge", 0.8462, 0.1002, 0.0422], ["Ge", 0.6239, 0.8653, 0.0381], ["Ge", 0.8834, 0.6281, 0.0408], ["Ge", 0.9712, 0.2486, 0.0097], ["Ge", 0.2811, 0.9719, 0.9966], ["Ge", 0.0032, 0.7869, 0.0044], ["Ge", 0.2534, 0.4651, 0.9944], ["Ge", 0.4782, 0.2691, 0.9958], ["Ge", 0.7621, 0.9275, 0.9804], ["Ge", 0.4746, 0.7488, 0.9969], ["Ge", 0.7772, 0.4798, 0.9969], ["O", 0.843, 0.346, 0.8333], ["Sc", 0.7448, 0.3488, 0.5585], ["Sc", 0.712, 0.9484, 0.8013], ["Sc", 0.6063, 0.6442, 0.5283], ["O", 0.7529, 0.0427, 0.9443], ["O", 0.7343, 0.4536, 0.7214], ["O", 0.2318, 0.0091, 0.945], ["Sc", 0.6071, 0.6571, 0.8171], ["Sc", 0.969, 0.7016, 0.6551], ["O", 0.6737, 0.1194, 0.8391], ["O", 0.7214, 0.5262, 0.5542], ["O", 0.3106, 0.6919, 0.6806], ["O", 0.3634, 0.0959, 0.8337], ["O", 0.6985, 0.4148, 0.6274], ["Sc", 0.8926, 0.8569, 0.8993], ["Sc", 0.3461, 0.9693, 0.7896], ["Sc", 0.2443, 0.5255, 0.6789], ["O", 0.0576, 0.9337, 0.8958], ["O", 0.5105, 0.2603, 0.8652], ["Sc", 0.147, 0.088, 0.5435], ["Sc", 0.556, 0.1239, 0.6973], ["O", 0.9106, 0.5983, 0.6017], ["Sc", 0.5088, 0.1718, 0.8064], ["O", 0.8683, 0.8739, 0.467], ["O", 0.3022, 0.0784, 0.5794], ["O", 0.1838, 0.4908, 0.9445], ["Sc", 0.1962, 0.8405, 0.9098], ["O", 0.9702, 0.4761, 0.4869], ["Sc", 0.5503, 0.8785, 0.7298], ["Sc", 0.0446, 0.6085, 0.9209], ["O", 0.1624, 0.6745, 0.8843], ["Sc", 0.8192, 0.3767, 0.7707], ["Sc", 0.2677, 0.662, 0.8326], ["Sc", 0.8308, 0.0839, 0.7219], ["O", 0.1206, 0.471, 0.7241], ["Sc", 0.2133, 0.7704, 0.6168], ["Sc", 0.0317, 0.4597, 0.6104], ["O", 0.9213, 0.9063, 0.9816], ["O", 0.0014, 0.4463, 0.8914], ["O", 0.3589, 0.3673, 0.4684], ["O", 0.4303, 0.0871, 0.7478], ["O", 0.1336, 0.1634, 0.6676], ["O", 0.3834, 0.3068, 0.586], ["O", 0.3948, 0.8244, 0.6076], ["Sc", 0.099, 0.1074, 0.9146], ["O", 0.0386, 0.9922, 0.5031], ["O", 0.9746, 0.1805, 0.8797], ["Sc", 0.8767, 0.5252, 0.8488], ["O", 0.1269, 0.2484, 0.5711], ["O", 0.0342, 0.8282, 0.6209], ["O", 0.6006, 0.2592, 0.5755], ["Sc", 0.7426, 0.5851, 0.6185], ["O", 0.7715, 0.2914, 0.5003], ["Sc", 0.3875, 0.1596, 0.8923], ["Sc", 0.0561, 0.9998, 0.6466], ["O", 0.3603, 0.846, 0.976], ["Sc", 0.8524, 0.1238, 0.8392], ["O", 0.1961, 0.8434, 0.558], ["Sc", 0.0554, 0.6088, 0.7547], ["Sc", 0.1791, 0.3989, 0.8865], ["O", 0.9229, 0.3941, 0.5621], ["O", 0.9095, 0.5429, 0.7869], ["Sc", 0.6757, 0.6676, 0.9182], ["O", 0.3852, 0.8292, 0.747], ["O", 0.4981, 0.0156, 0.9003], ["O", 0.2982, 0.6431, 0.5753], ["Sc", 0.464, 0.6853, 0.6409], ["O", 0.4314, 0.6601, 0.8133], ["O", 0.4173, 0.0201, 0.5034], ["O", 0.2283, 0.4692, 0.8315], ["O", 0.1944, 0.2541, 0.7429], ["O", 0.423, 0.3154, 0.7816], ["O", 0.0207, 0.2047, 0.9588], ["Sc", 0.1749, 0.6748, 0.5286], ["O", 0.7397, 0.2737, 0.904], ["O", 0.6112, 0.6969, 0.6023], ["O", 0.0525, 0.7315, 0.712], ["O", 0.8003, 0.6611, 0.6734], ["O", 0.0822, 0.7458, 0.9579], ["O", 0.3765, 0.1488, 0.6619], ["Sc", 0.9718, 0.8771, 0.5589], ["O", 0.222, 0.2343, 0.8968], ["O", 0.0327, 0.0332, 0.5851], ["O", 0.8011, 0.8689, 0.5707], ["O", 0.3019, 0.7675, 0.4899], ["Sc", 0.2149, 0.8237, 0.7186], ["O", 0.7569, 0.8064, 0.9422], ["O", 0.5307, 0.6829, 0.9518], ["O", 0.6021, 0.1372, 0.4747], ["Sc", 0.4702, 0.153, 0.5547], ["O", 0.5084, 0.1993, 0.9484], ["Sc", 0.5252, 0.3521, 0.6273], ["O", 0.5437, 0.8089, 0.5319], ["O", 0.1631, 0.2255, 0.489], ["Sc", 0.9043, 0.3036, 0.9173], ["O", 0.368, 0.37, 0.9777], ["Sc", 0.0594, 0.3024, 0.7017], ["Sc", 0.2705, 0.388, 0.7728], ["Sc", 0.6366, 0.1262, 0.9092], ["Sc", 0.3748, 0.8663, 0.5393], ["O", 0.6633, 0.0156, 0.7406], ["Sc", 0.2653, 0.1164, 0.7141], ["Sc", 0.483, 0.8785, 0.8649], ["O", 0.8209, 0.943, 0.8544], ["O", 0.1447, 0.488, 0.5514], ["Sc", 0.2457, 0.2226, 0.6188], ["O", 0.9012, 0.2669, 0.7302], ["O", 0.3619, 0.4876, 0.7294], ["O", 0.5272, 0.934, 0.8067], ["O", 0.5506, 0.7078, 0.6988], ["O", 0.951, 0.3749, 0.6569], ["O", 0.7542, 0.6723, 0.4931], ["O", 0.5233, 0.9579, 0.6745], ["Sc", 0.6658, 0.3454, 0.8516], ["O", 0.5032, 0.5404, 0.4967], ["O", 0.7572, 0.5278, 0.9456], ["Sc", 0.6359, 0.8726, 0.5816], ["O", 0.5413, 0.3089, 0.6884], ["Sc", 0.7834, 0.3346, 0.6765], ["O", 0.9331, 0.9924, 0.6871], ["O", 0.3082, 0.8405, 0.8576], ["O", 0.0037, 0.7117, 0.5323], ["O", 0.7251, 0.1704, 0.6799], ["O", 0.613, 0.7604, 0.8677], ["O", 0.5277, 0.0174, 0.5863], ["Sc", 0.5398, 0.3968, 0.7434], ["Sc", 0.0627, 0.351, 0.5249], ["O", 0.9044, 0.6768, 0.8859], ["O", 0.119, 0.6083, 0.6392], ["O", 0.1428, 0.6242, 0.4613], ["O", 0.5732, 0.5638, 0.7626], ["O", 0.2049, 0.3971, 0.6356], ["O", 0.6516, 0.3134, 0.786], ["O", 0.429, 0.5092, 0.6325], ["Sc", 0.3015, 0.4698, 0.5847], ["Sc", 0.7016, 0.6391, 0.7247], ["Sc", 0.3947, 0.9884, 0.6319], ["O", 0.2084, 0.68, 0.7738], ["Sc", 0.4156, 0.65, 0.7466], ["O", 0.8831, 0.3644, 0.9832], ["O", 0.6952, 0.5307, 0.8531], ["O", 0.2263, 0.9219, 0.6621], ["Sc", 0.8896, 0.5794, 0.5334], ["O", 0.6852, 0.7724, 0.771], ["O", 0.2089, 0.9789, 0.7495], ["O", 0.856, 0.056, 0.7839]]}, "definitions": "The barrier for holes is the channel's valence edge less the insulator's, and that for electrons is the insulator's conduction edge less the channel's. By our own rule, the glass's valence edge passes over one filled level for every 20 anions, which in oxides usually puts it 0.2 to 0.7 eV under the highest, and with nitrogen can put it further. Its conduction edge passes over up to as many empty levels that are spread over fewer than ten atoms.", "run_times": ["r²SCAN and HSE06 on the channel's crystal in our DFT code (8 atoms): 44 s on 16 vCPUs (Intel Xeon).", "melt, quench and vibrations of the glass with PET-MAD, 6 runs (105 atoms): 959 to 2,937 s each on 4 vCPUs (AMD EPYC, Intel Xeon).", "r²SCAN relaxation of the glass in our DFT code, 6 runs (105 atoms): 75 to 466 s each on 16 vCPUs (AMD EPYC, Intel Xeon).", "levels of the glass in our DFT code, once with HSE06 and twice with dielectric-dependent PBE0, 6 runs (105 atoms): 253 to 497 s each on 16 vCPUs (AMD EPYC).", "melt and quench of the insulator on the channel with PET-MAD, 10 runs (234 atoms): 575 to 1,744 s each on 16 vCPUs (AMD EPYC, Intel Xeon).", "r²SCAN relaxation of the stack in our DFT code, 10 runs (234 atoms): 236 to 399 s each on 16 vCPUs (AMD EPYC, Intel Xeon)."]}